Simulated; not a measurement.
{"formula": "FeGa2(PO4)3", "space_group": "C2", "property": "phonon spectrum", "method": {"name": "harmonic phonons by finite displacements in r²SCAN+U", "program": "The DFT code for the forces and phonopy 4.13 for the interpolation, with our own scripts for the force constants and sums", "known_error": "In our tests of r²SCAN on magnetic insulators, mostly with a U, the highest optical frequency at Γ, without any longitudinal shift, was typically 1% from the measured one and at worst 35% (17 crystals), and the entropy, which lacks the spins' part, up to 22% too low (4)."}, "notes": ["The force constants are from frozen waves at 6 distinct wavevectors, on a superlattice that is at least 9 Å across.", "The LO–TO splitting is from Born charges and ε∞ found by perturbation theory with PBEsol+U, on the crystal as relaxed in PBEsol+U, with a U of 3.5 eV on Fe, so the longitudinal modes and the highest frequency are less sure than the rest.", "The optical frequencies at Γ are without the shift of the longitudinal modes.", "The sums over the modes are given whether or not the crystal survives to each temperature, and leave out anharmonicity, thermal expansion and the spins' part.", "An instability between the calculated wavevectors could be missed, as could a weak one to a uniform strain.", "The Debye temperature is that of a Debye spectrum with the same mean frequency, and can lie far from the usual one, which rests on the sound waves.", "The dispersion's lines are in the reciprocal axes of the conventional cell, and run from Γ up to the wave that doubles the primitive cell. A point with * is interpolated, which is least sure for the lowest branches, and can make a real mode imaginary. At ζ = 0 the longitudinal modes have their shift for that direction. On a superlattice under 10 Å across, a low mode with * can be off by half or more, as one was in our test of HfVGe. Here the interpolation may well make the lowest modes too soft.", "Wavevectors q are in the reciprocal axes of the conventional cell.", "The remaining notes are on the crystal's structure and ground state.", "In our tests on oxides, the gap in r²SCAN with a U missed measured ones by 0.5 eV on average, and was about as often too wide as too narrow.", "r²SCAN+U can choose the wrong magnetic order, or give one to a crystal that really has none."], "caution": "Some of these results are doubtful; see the notes after them.", "structure": {"cell": {"a": 8.647, "b": 4.902, "c": 11.158, "beta": 90.45}, "sites": [["Fe", "2a", 0, -0.0052, 0], ["Ga", "4c", 0.2304, 0.3174, 0.6643], ["P", "2b", 0, 0.0014, 0.5], ["P", "4c", 0.2273, 0.3177, 0.1705], ["O", "4c", 0.0491, 0.1829, 0.6058], ["O", "4c", 0.0701, 0.2051, 0.13], ["O", "4c", 0.1328, 0.816, 0.4596], ["O", "4c", 0.1599, 0.7906, 0.9345], ["O", "4c", 0.2081, 0.6635, 0.7203], ["O", "4c", 0.2055, 0.6178, 0.2061]], "relaxed_in": "r²SCAN+U (U = 2.5 eV on Fe)", "starting_structure": "a calculated one from the Materials Project"}, "values": {"has_imaginary_modes": false, "highest_frequency_cm-1": 1187, "optical_frequencies_at_gamma_cm-1": [50, 90, 92, 111, 112, 123, 131, 140, 140, 176, 178, 188, 200, 236, 237, 288, 291, 304, 362, 363, 367, 389, 401, 415, 420, 442, 445, 448, 461, 469, 592, 593, 594, 638, 640, 648, 655, 662, 668, 1007, 1014, 1040, 1042, 1044, 1048, 1049, 1054, 1056, 1063, 1177, 1182], "highest_longitudinal_frequency_at_gamma_cm-1": 1185, "frequencies_at_zone_boundary_cm-1": {"q = (0, 0, 1/2)": [35, 38, 44, 57, 69, 76, 105, 108, 119, 131, 147, 149, 175, 177, 186, 223, 234, 239, 285, 287, 315, 354, 367, 372, 386, 411, 414, 436, 446, 446, 450, 458, 472, 584, 607, 608, 640, 643, 649, 657, 660, 670, 1008, 1014, 1040, 1042, 1048, 1049, 1050, 1056, 1063, 1176, 1180, 1187], "q = (1, 0, 0)": [56, 63, 64, 90, 94, 106, 118, 125, 132, 150, 153, 156, 164, 171, 190, 194, 212, 233, 298, 307, 316, 348, 358, 365, 396, 401, 412, 416, 423, 425, 455, 463, 482, 586, 592, 605, 627, 648, 660, 661, 670, 679, 1015, 1040, 1042, 1047, 1048, 1054, 1055, 1057, 1069, 1140, 1169, 1169], "q = (1/2, 1/2, 0)": [58, 67, 71, 90, 97, 110, 118, 121, 134, 144, 155, 160, 172, 176, 184, 194, 210, 226, 296, 308, 316, 352, 355, 372, 399, 401, 409, 419, 423, 423, 456, 464, 480, 589, 591, 605, 627, 650, 655, 662, 669, 683, 1014, 1028, 1042, 1044, 1047, 1054, 1058, 1061, 1069, 1135, 1160, 1181], "q = (1, 0, 1/2)": [65, 71, 76, 84, 88, 94, 110, 123, 134, 145, 160, 160, 167, 180, 187, 196, 201, 234, 297, 305, 322, 346, 360, 365, 396, 400, 412, 417, 423, 424, 457, 459, 483, 582, 598, 600, 632, 648, 652, 668, 668, 678, 1015, 1040, 1044, 1045, 1048, 1050, 1056, 1060, 1068, 1140, 1163, 1174], "q = (1/2, 1/2, 1/2)": [71, 74, 78, 87, 88, 95, 108, 125, 132, 148, 162, 166, 170, 176, 186, 198, 201, 225, 293, 312, 320, 347, 357, 371, 398, 401, 410, 418, 422, 424, 458, 461, 481, 585, 598, 600, 632, 645, 653, 665, 669, 682, 1014, 1028, 1042, 1044, 1048, 1053, 1057, 1061, 1068, 1134, 1161, 1181]}, "dispersion_cm-1": {"(ζ, 0, 0)": {"ζ = 0": [0, 0, 0, 50, 90, 95, 111, 112, 123, 131, 140, 140, 178, 178, 188, 200, 236, 245, 288, 291, 304, 363, 367, 387, 389, 410, 416, 420, 445, 448, 454, 461, 469, 593, 593, 594, 639, 640, 652, 655, 666, 668, 1014, 1026, 1042, 1043, 1046, 1048, 1052, 1056, 1063, 1166, 1177, 1183], "ζ = 1/2*": [25, 43, 57, 65, 76, 93, 107, 122, 127, 138, 150, 159, 172, 175, 185, 201, 226, 237, 295, 300, 309, 360, 366, 372, 396, 407, 410, 422, 430, 434, 455, 462, 472, 589, 593, 600, 628, 639, 660, 664, 670, 675, 1014, 1036, 1041, 1046, 1048, 1050, 1054, 1059, 1069, 1155, 1167, 1173], "ζ = 1": [56, 63, 64, 90, 94, 106, 118, 125, 132, 150, 153, 156, 164, 171, 190, 194, 212, 233, 298, 307, 316, 348, 358, 365, 396, 401, 412, 416, 423, 425, 455, 463, 482, 586, 592, 605, 627, 648, 660, 661, 670, 679, 1015, 1040, 1042, 1047, 1048, 1054, 1055, 1057, 1069, 1140, 1169, 1169]}, "(0, ζ, 0)": {"ζ = 0": [0, 0, 0, 50, 92, 93, 111, 112, 123, 132, 140, 142, 176, 182, 188, 200, 237, 245, 288, 293, 304, 362, 367, 384, 401, 402, 415, 420, 442, 446, 453, 462, 469, 592, 594, 596, 638, 645, 648, 659, 662, 670, 1007, 1022, 1040, 1044, 1045, 1049, 1053, 1054, 1058, 1167, 1178, 1182], "ζ = 1/2*": [40, 67, 72, 80, 95, 95, 117, 122, 140, 143, 163, 166, 172, 172, 187, 189, 218, 223, 295, 311, 319, 352, 355, 372, 398, 399, 411, 419, 424, 424, 459, 469, 470, 585, 588, 605, 635, 641, 657, 666, 668, 681, 1014, 1032, 1040, 1044, 1052, 1054, 1057, 1063, 1067, 1134, 1168, 1169], "ζ = 1": [56, 63, 64, 90, 94, 106, 118, 125, 132, 150, 153, 156, 164, 171, 190, 194, 212, 233, 298, 307, 316, 348, 358, 365, 396, 401, 412, 416, 423, 425, 455, 463, 482, 586, 592, 605, 627, 648, 660, 661, 670, 679, 1015, 1040, 1042, 1047, 1048, 1054, 1055, 1057, 1069, 1140, 1169, 1169]}, "(0, 0, ζ)": {"ζ = 0": [0, 0, 0, 50, 90, 92, 111, 112, 123, 131, 140, 140, 176, 178, 188, 221, 236, 238, 288, 291, 304, 362, 363, 372, 389, 401, 420, 436, 445, 446, 448, 461, 470, 592, 593, 612, 640, 643, 648, 655, 664, 668, 1008, 1014, 1040, 1042, 1048, 1049, 1051, 1056, 1063, 1176, 1177, 1185], "ζ = 1/4*": [21, 24, 39, 47, 75, 92, 106, 113, 117, 134, 142, 145, 175, 179, 187, 222, 235, 239, 287, 288, 310, 357, 366, 372, 387, 405, 418, 436, 445, 446, 449, 460, 471, 587, 601, 611, 640, 643, 649, 656, 662, 669, 1008, 1014, 1040, 1042, 1048, 1049, 1051, 1056, 1063, 1176, 1179, 1186], "ζ = 1/2": [35, 38, 44, 57, 69, 76, 105, 108, 119, 131, 147, 149, 175, 177, 186, 223, 234, 239, 285, 287, 315, 354, 367, 372, 386, 411, 414, 436, 446, 446, 450, 458, 472, 584, 607, 608, 640, 643, 649, 657, 660, 670, 1008, 1014, 1040, 1042, 1048, 1049, 1050, 1056, 1063, 1176, 1180, 1187]}}, "density_of_states": {"bin_width_cm-1": 100, "percent_of_modes": [10, 19, 6, 11, 15, 4, 13, 0, 0, 0, 17, 6]}, "mean_frequency_cm-1": 499, "mean_frequency_by_element_cm-1": {"Fe": 274, "Ga": 250, "P": 646, "O": 522}, "debye_temperature_of_the_mean_frequency_K": 956, "widest_gap_cm-1": 324, "branch_groups": [{"branches": 18, "range_cm-1": [0, 249], "kinetic_energy_percent": {"O": 57, "Ga": 22, "P": 11}}, {"branches": 3, "range_cm-1": [285, 327], "kinetic_energy_percent": {"O": 80, "Ga": 11}}, {"branches": 12, "range_cm-1": [334, 483], "kinetic_energy_percent": {"O": 74}}, {"branches": 3, "range_cm-1": [581, 612], "kinetic_energy_percent": {"O": 60, "P": 31}}, {"branches": 6, "range_cm-1": [625, 683], "kinetic_energy_percent": {"O": 64, "P": 27}}, {"branches": 9, "range_cm-1": [1007, 1070], "kinetic_energy_percent": {"O": 75, "P": 24}}, {"branches": 3, "range_cm-1": [1132, 1187], "kinetic_energy_percent": {"O": 66, "P": 34}}], "zero_point_energy_meV_per_atom": 92.7, "vibrational_free_energy_meV_per_atom": {"50 K": 92, "100 K": 91, "200 K": 81, "298 K": 66, "600 K": -11, "1000 K": -164}, "vibrational_entropy_J_per_K_mol_atoms": {"50 K": 1.9, "100 K": 5.3, "200 K": 12.0, "298 K": 17.6, "600 K": 30.9, "1000 K": 42.4}, "isochoric_heat_capacity_J_per_K_mol_atoms": {"50 K": 3.2, "100 K": 7.0, "200 K": 12.4, "298 K": 16.0, "600 K": 21.4, "1000 K": 23.5}, "isochoric_specific_heat_at_298_K_J_per_g_K": 0.6, "mean_on_site_force_constant_N_per_m": {"Fe": 365, "Ga": 393, "P": 1019, "O": 376}, "rms_displacement_along_one_axis_at_298_K_Å": null, "rms_displacement_along_one_axis_at_0_K_Å": null, "rms_displacement_by_axis_at_298_K_Å": null}, "ground_state": {"method": "r²SCAN+U", "program": "dft", "energy_above_hull_meV_per_atom": 6, "magnetic_order": "antiferromagnetic"}, "notes_on_the_results": {"notes": ["No mode is imaginary at the wavevectors that were calculated. Between them the interpolation dips to 29i cm⁻¹ in a few modes, which is probably its own error. Calculated directly at q = (1/2, 0, −1/2), where it gave 26i, the lowest mode is 48 cm⁻¹. The interpolation dips at q = (1/4, 0, 0) too, where there is no direct result.", "The zone's boundary is listed only where a wave doubles the cell. The softest mode there has 42% of its kinetic energy on O, 25% on Ga, 18% on P and 15% on Fe.", "The displacements are unsettled and may be far off, and the sums at 50 to 200 K are less sure than the rest, since they rest on the longest waves, which the interpolation makes too soft.", "The forces are those of its calculated antiferromagnetic order at 0 K."]}, "run_times": {"this_property": ["r²SCAN+U single point, 275 runs (spin-polarised): from 23 s (36 atoms, 32 k-points) to 2.1 min (144 atoms, 8 k-points) on 16 vCPUs, summing to 3.5 h.", "PBEsol+U single point, 2 runs (36 atoms, spin-polarised): 10 s (25 k-points) and 31 s (96 k-points) on 16 vCPUs (AMD EPYC).", "PBEsol+U relaxation (36 atoms, 25 k-points, spin-polarised, 6 steps): 19 s on 16 vCPUs (AMD EPYC).", "PBEsol+U single point with band energies, 2 runs (36 atoms, 96 k-points, spin-polarised): 71 s (bands at 52 k-points) and 75 s (bands at 74 k-points) on 16 vCPUs (AMD EPYC).", "PBEsol+U DFPT permittivity and Born charges with their ground state (36 atoms, 36 k-points, further k-points of its own for the field's response, spin-polarised): 61 s on 16 vCPUs (AMD EPYC).", "phonopy, phonon spectrum and thermal properties from given force constants (18 atoms): 28 s on 4 vCPUs (Intel Xeon).", "phonopy, phonon density of states from given force constants (18 atoms): 11 s on 4 vCPUs (Intel Xeon).", "phonopy, phonon dispersion from given force constants (18 atoms): 1 s on 4 vCPUs (Intel Xeon).", "Together these used 57 vCPU-hours."]}}